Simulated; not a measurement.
{"formula": "Na2OsO5(O2)", "space_group": "P2_1", "property": "relaxed structure and formation energy", "method": {"name": "r²SCAN", "program": "dft", "known_error": "On oxides and halides in our tests, it missed measured formation enthalpies by 0.07 eV per atom and volumes by 1% on average. Its competing phases and elements may have used any of our builds. Put on one zero, their energies agreed within 0.13 meV per atom in nine of ten, but about one magnetic run in fifty ended in another state."}, "notes": ["DFT took every step of the relaxation. No distortion of lower symmetry was looked for, except any that an order of spins or orbitals brings, so the crystal may be unstable against one.", "The values with spin–orbit coupling rest on a further run, with no atom moved and the spins started along c. All the others leave it out.", "The hull is built from a list of measured and predicted phases of these elements, in the same method. Most of those were relaxed by a learned potential and then loosely by DFT, which in a few left the potential's cell as it was.", "In our tests the cohesive energies of 22 transition metals missed by 0.4 eV per atom on average, and a compound carries its elements' errors in proportion.", "A label such as Na1 counts that element's sites, in the structure's order.", "The formation energy is relative to bcc Na, hcp Os and O₂ molecules.", "Where the moments lie on non-metals, the gap in r²SCAN can be far narrower than a hybrid functional's.", "r²SCAN can choose the wrong magnetic order, or give one to a crystal that really has none."], "caution": "Some of these results are doubtful; see the notes after them.", "values": {"formation_energy_eV_per_atom": -1.1, "energy_above_hull_meV_per_atom": 33, "cohesive_energy_eV_per_atom": 4.12, "band_gap_eV": 1.8, "gap_is_direct": false, "least_direct_gap_eV": 1.88, "density_g_per_cm3": 3.51, "volume_Å3_per_atom": 16.48, "magnetic_order": "ferromagnetic", "kind_of_order_is_decided_in_this_method": false, "net_moment_μB_per_formula_unit": 2.0, "formation_energy_with_spin_orbit_eV_per_atom": -1.099, "band_gap_with_spin_orbit_eV": 1.78, "dimensions_of_bonding": 3, "is_polar": true, "nearest_neighbours_Å": {"O–O": 1.21, "Os–O": 1.73, "Na–O": 2.27}, "neighbours": {"Na1": "5 O at 2.27 to 2.58 Å", "Na2": "6 O at 2.28 to 2.71 Å", "Os": "5 O at 1.73 to 1.80 Å", "O1, O2, O3 and O4": "1 Os at 1.78 to 1.80 Å and 2 Na at 2.27 to 2.48 Å", "O5 and O6": "1 O at 1.21 Å and 1 Na at 2.58 to 2.71 Å", "O7": "1 Os at 1.73 Å and 1 Na at 2.38 Å"}, "shortest_distances_of_other_pairs_Å": {"Na–Os": 3.27, "Na–Na": 3.42}, "lowest_mixture_of_other_formulas": [{"formula": "Na2OsO5", "space_group": "Cc", "share_of_atoms": 0.8, "formation_energy_eV_per_atom": -1.409, "structure_is_from": "Alexandria"}, {"formula": "O2", "space_group": "C2/m", "share_of_atoms": 0.2, "formation_energy_eV_per_atom": -0.028, "structure_is_from": "the Materials Project"}], "energy_above_that_mixture_meV_per_atom": 33}, "structure": {"cell": {"a": 6.102, "b": 8.458, "c": 6.391, "beta": 88.32}, "sites": [["Na", "2a", 0.055, 0, 0.328], ["Na", "2a", 0.2443, 0.3673, 0.188], ["Os", "2a", 0.2507, 0.1485, 0.7558], ["O", "2a", 0.0602, 0.9981, 0.6913], ["O", "2a", 0.198, 0.1036, 0.0269], ["O", "2a", 0.2093, 0.3512, 0.8259], ["O", "2a", 0.2398, 0.212, 0.4873], ["O", "2a", 0.283, 0.6842, 0.6672], ["O", "2a", 0.358, 0.7241, 0.8314], ["O", "2a", 0.4788, 0.586, 0.2538]], "relaxed_in": "r²SCAN", "before_relaxation": {"source": "a calculated one from the Alexandria database", "space_group": "P2_1", "cell": {"a": 6.367, "b": 8.586, "c": 6.48, "beta": 90.25}, "sites": [["Na", "2a", 0.0559, 0, 0.3244], ["Na", "2a", 0.2433, 0.3713, 0.1952], ["Os", "2a", 0.2443, 0.1467, 0.7599], ["O", "2a", 0.0549, 0.9994, 0.6887], ["O", "2a", 0.198, 0.0986, 0.0293], ["O", "2a", 0.2015, 0.3483, 0.8313], ["O", "2a", 0.2366, 0.2114, 0.4911], ["O", "2a", 0.2805, 0.6798, 0.6482], ["O", "2a", 0.3741, 0.7153, 0.8084], ["O", "2a", 0.4926, 0.5835, 0.2435]]}}, "notes_on_the_results": {"notes": ["The lowest orders that were compared lie within 1 meV per magnetic atom of each other, so in this method the crystal would order only below about 10 K, if at all, unless other pairs of spins couple more strongly.", "Through its 5 O, Na1 shares edges with 1 Na and 1 Os, and corners with 2 Na (Na–O–Na 108 to 119°) and 2 Os. Through its 6 O, Na2 shares edges with 1 Na and 1 Os, and corners with 2 Na (Na–O–Na 108 to 119°) and 3 Os. Through its 5 O, Os shares edges with 2 Na, and corners with 5 Na.", "Started from a learned potential's guess instead, DFT relaxes the crystal into another form, which isn't clearly lower.", "Learned potentials relaxed some other structures of this formula and put them higher, and DFT didn't calculate them, so one may still be lower.", "The magnetic order is undecided, since the lowest states are too close to rank with confidence.", "The gap depends on the order: in r²SCAN and on the same k-points, another state, with opposed spins and no net moment, has a gap that is 0.05 eV wider.", "The band gap runs from the top of the valence bands at the zone-boundary point k = (0.5, 0, 0.5) in the majority spin to the bottom of the conduction bands at Γ in the other. The least direct gap within one spin lies at the zone-boundary point k = (0.5, 0, 0.5). Here k is in the reciprocal axes of the conventional cell."]}, "run_times": {"relaxation_and_ground_state": ["The learned potential PET-MAD, first guess at the structure, which DFT may not use (20 atoms): 28 s on 4 vCPUs (Intel Xeon).", "r²SCAN single point, 6 runs (20 atoms): from 19 s (36 k-points, light settings) to 40 s (36 k-points, spin-polarised) on 4 vCPUs (Intel Xeon), summing to 2.9 min.", "r²SCAN single point, 11 runs: from 5 s (20 atoms, 36 k-points, spin-polarised, light settings) to 48 s (20 atoms, 168 k-points) on 16 vCPUs, summing to 2.8 min.", "r²SCAN relaxation, 3 runs (20 atoms): from 10 s (3×3×3 k-mesh, spin-polarised, 7 steps) to 43 s (40 k-points, 11 steps) on 16 vCPUs, summing to 65 s.", "r²SCAN single point (20 atoms, 36 k-points, spin-polarised, light settings): 78 s on 4 vCPUs (Intel Xeon).", "r²SCAN single point with band energies, 3 runs (20 atoms, spin-polarised): from 17 s (24 k-points, bands at 17 k-points) to 56 s (108 k-points, bands at 92 k-points) on 16 vCPUs (Intel Xeon), summing to 1.8 min.", "r²SCAN+SOC single point with band energies (20 atoms, 24 k-points, bands at 17 k-points): 13 s on 16 vCPUs (AMD EPYC).", "Together these used 1.9 vCPU-hours."]}}